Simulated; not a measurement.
{"formula": "NiCrV4O12", "space_group": "P1", "property": "lattice thermal conductivity", "of": {"temperature_K": 600}, "method": {"name": "the phonons' Boltzmann equation with three-phonon, four-phonon and isotope scattering but none by spins, and wave-like tunnelling between branches, on forces from r²SCAN+U", "program": "The DFT code, phono3py 4.13 and FourPhonon 1.3, with our own scripts for the force constants", "known_error": "Our test against measurement left out runs that failed such a check."}, "notes": ["The crystal is taken as perfectly ordered, and any mixing of its elements on one kind of site, as in a solid solution, would usually lower the conductivity, and greatly if their masses differ widely.", "The forces are those of the ferrimagnetic state that was calculated, at 0 K. Heat that the spins carry is left out, and so is their scattering of phonons. That scattering would lower the lattice's part, above all where the spins are disordered. In our test at 300 K, MnF₂, MnO and MnTe, and NiO and Fe₂O₃ with a U, came out at 0.7 to 1.4 times their measured conductivities, but Cr₂O₃ at 3.4 times.", "An element's sites are numbered in the order in which the structure lists them.", "Wavevectors q are in the reciprocal axes of the conventional cell.", "The remaining notes are on the crystal's structure and ground state.", "In our tests on oxides, the gap in r²SCAN with a U missed measured ones by 0.5 eV on average, and was about as often too wide as too narrow.", "r²SCAN+U can choose the wrong magnetic order, or give one to a crystal that really has none.", "With a U, an order of the d orbitals can distort a crystal far more than it really does."], "caution": "Some of these results are doubtful; see the notes after them.", "structure": {"cell": {"a": 5.667, "b": 6.632, "c": 6.692, "alpha": 84.02, "beta": 75.55, "gamma": 74.14}, "sites": [["Ni", "1a", 0, 0, 0], ["Cr", "1a", 0.4976, 0.8359, 0.165], ["V", "1a", 0.4784, 0.3077, 0.2898], ["V", "1a", 0.4831, 0.7212, 0.6866], ["V", "1a", 0.9873, 0.525, 0.882], ["V", "1a", 0.988, 0.1203, 0.4724], ["O", "1a", 0.0108, 0.2945, 0.0114], ["O", "1a", 0.1169, 0.9468, 0.2807], ["O", "1a", 0.1765, 0.3004, 0.43], ["O", "1a", 0.2797, 0.5434, 0.737], ["O", "1a", 0.3833, 0.878, 0.9061], ["O", "1a", 0.4676, 0.5462, 0.1844], ["O", "1a", 0.5388, 0.8385, 0.4474], ["O", "1a", 0.5874, 0.1168, 0.1147], ["O", "1a", 0.6779, 0.2555, 0.4624], ["O", "1a", 0.7864, 0.5498, 0.7209], ["O", "1a", 0.8638, 0.734, 0.0478], ["O", "1a", 0.9924, 0.0021, 0.6994]], "relaxed_in": "r²SCAN+U (U = 2.4 eV on Ni, 1 eV on Cr and 1 eV on V)", "starting_structure": "a calculated one from the Alexandria database"}, "values": {"conductivity_W_per_m_K": null}, "ground_state": {"method": "r²SCAN+U", "program": "dft", "energy_above_hull_meV_per_atom": 53, "magnetic_order": "ferrimagnetic"}, "notes_on_the_results": {"notes": ["Those differ slightly, which adds to the error of any difference between the runs, and can by itself fail a check.", "The conductivity isn't settled, since the fitted force constants miss the cubic forces by 29.6%, where the limit is 25%. That is a failure of the fit, which in a magnet or a metal can come of the electrons changing their state as the atoms move.", "Its phonons' widths are on average 12.4% of their frequencies, where we trust this perturbation theory only up to 8%. Without four-phonon scattering, whose calculated rates are unsure once they are so high, the mean width would be 7.9%. The solution itself came to 1.15 W/(m K), as a mean over directions. That and the figures below may be far off, and count as no values. In our tests, crystals that were too anharmonic mostly came out at 0.4 to 0.9 times their measured conductivities, but CuI at 4 times. The force constants were fitted to the forces in 284 randomly displaced supercells, without the long-range forces of Born charges, for which the crystal's gap in r²SCAN+U is too narrow.", "By direction, the solution came to 1.28 W/(m K) along a, 1.09 along b and 1.11 along c, and its principal values are 0.94, 1.21 and 1.30. The lowest lies 46° from the normal to a and c.", "The heat capacity is 2.89 MJ/(m³ K). In displacements as large as classical thermal motion's, the cubic forces are 24% of the harmonic ones. The strongest bonds set that figure, which says little of a loosely held atom. Over all the modes, most of which carry little heat, the phonons' widths are on average 12.4% of their frequencies, and would be 7.9% without four-phonon scattering. Four-phonon collisions make 35% of the scattering of those that carry the heat.", "Half of the heat is carried by phonons below 66 cm⁻¹, and nine tenths below 317, in a spectrum that reaches 971 and whose widest gap runs from 609 to 660. Half is carried by free paths of over 0.86 nm, in modes that hold 1.9% of the heat capacity. Half is carried by phonons that are faster than 2.5 km/s, and half by those that live longer than 0.39 ps. These medians follow whichever modes still carry the heat, so more scattering can raise them.", "By frequency, in steps of 100 cm⁻¹ from zero, the shares of the heat are 61, 21, 7, 4, 0 and 2%, with 5% above 600. By branch, counted from the lowest at each wavevector, the first 6 carry 20, 26, 10, 5, 5 and 4%, and the other 48 together 31%.", "These are the 8 modes with the largest shares of the heat on this mesh of 441 wavevectors, each with its number of equivalent wavevectors, its frequency, speed and lifetime, and their joint share: branch 2 at q = (0, 1/7, 0), ×2, 24 cm⁻¹, 3.1 km/s, 7.6 ps, 3.3%; branch 1 at q = (0, 0, 1/7), ×2, 19 cm⁻¹, 3.1 km/s, 7.4 ps, 3.1%; branch 2 at q = (0, 0, 1/7), ×2, 24 cm⁻¹, 3.0 km/s, 6.3 ps, 2.5%; branch 2 at q = (1/9, 1/7, 0), ×2, 30 cm⁻¹, 3.2 km/s, 3.9 ps, 1.7%; branch 1 at q = (0, 1/7, 0), ×2, 20 cm⁻¹, 3.0 km/s, 3.7 ps, 1.5%; branch 1 at q = (1/9, 0, 0), ×2, 19 cm⁻¹, 3.1 km/s, 3.4 ps, 1.2%; branch 1 at q = (0, 1/7, 1/7), ×2, 29 cm⁻¹, 3.1 km/s, 3.2 ps, 1.2%; branch 2 at q = (0, 1/7, 1/7), ×2, 35 cm⁻¹, 3.1 km/s, 3.1 ps, 1.1%. The modes nearest Γ also stand for the longer waves that the mesh misses, so their shares, and those of the lowest frequencies, depend on the mesh. The four-phonon rates are sampled at random, so the lifetime and share of a mode that is scattered mostly that way can be far off.", "It would be 21% higher without four-phonon scattering, the same with one isotope of each element, and the same by relaxation times, which treat every collision as resisting the flow. Tunnelling between modes gives 70% of it, or 0.81 W/(m K), which is left out of the shares of the heat above. Our own correction for the longest sound waves, which phono3py's mesh samples poorly, gives 4% of the conductivity. In grains of 100 nm, whose walls scatter every phonon, it is 1.13 W/(m K), or 98% as much. That includes 0.81 W/(m K) of tunnelling, which was calculated again with the walls' scattering added to the modes' widths. Of the heat in those grains, tunnelling aside, half is carried below 74 cm⁻¹ and nine tenths below 323, and the lowest three branches carry 53%. With tunnelling, the conductivity within such a grain is 1.27 W/(m K) along a, 1.07 along b and 1.09 along c. Tunnelling isn't calculated again for the mean values without four-phonon scattering and with one isotope of each element, but is held at 0.81 W/(m K).", "By the fitted force constants, the lowest optical mode at Γ is 73 cm⁻¹, with 76% of its kinetic energy on O (17% on O4 and 16% on O10) and 14% on V; and the lowest mode of the waves that double the cell, at q = (0, 1/2, 1/2), is 14 cm⁻¹, with 58% of its kinetic energy on O and 40% on V (11% on V4 and 10% on V2). Under 40 cm⁻¹ the fit can be off by tens of cm⁻¹, and can hide a weak instability. A mode can be low because its atoms are heavy, so these shares needn't show which atom is held most loosely.", "At 600 K its phonons are strongly damped. Heat then also shifts their frequencies, which is left out, and can change the value by a third or more.", "A separate calculation of its harmonic spectrum, by frozen waves, found no imaginary mode at its own wavevectors.", "The remaining notes are on the crystal's structure and ground state.", "The crystal's relaxation began in space group C2 with 18 atoms in the primitive cell, and didn't keep that symmetry.", "Against the structure on which the magnetic orders were first compared, the lowest one's relaxation strains the crystal by up to 1.2% and shifts atoms by up to 0.12 Å."]}, "run_times": {"this_property": ["Drawing of randomly displaced supercells: 6 s on 4 vCPUs (Intel Xeon).", "r²SCAN+U single point, 266 runs (spin-polarised): from 42 s (54 atoms, 30 k-points) to 58 min (90 atoms, 24 k-points) on 16 vCPUs, summing to 29 h.", "r²SCAN+U single point, 34 runs (spin-polarised): from 3.4 min (54 atoms, 36 k-points) to 61 min (90 atoms, 24 k-points) on 16 vCPUs, summing to 10 h.", "phono3py and FourPhonon, phonon Boltzmann transport with three-phonon scattering and randomly sampled four-phonon processes, after a fit of force constants to given forces (18 atoms, 441 three-phonon q-points): 50 min on 32 vCPUs (AMD EPYC).", "Together these used 652 vCPU-hours."]}}